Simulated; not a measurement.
{"formula": "Ba2LaF7", "space_group": "Cm", "property": "refractive index and optical absorption", "method": {"name": "r²SCAN by independent particles, moved to HSE06's gap, without excitons, local fields, phonons or spin–orbit coupling", "program": "dft", "known_error": "In our tests on 54 crystals with direct gaps over 1.2 eV, it missed the refractive index measured below the gap by 3% on average, while Abbe numbers were about a quarter too high, and absorption near the edge was often only half the measured."}, "notes": ["r²SCAN misplaces the f levels of La, so the transitions from or to them are unreliable.", "The onsets rest on HSE06's gap, which is too narrow in such halides, and leave out excitons, which lower a real edge and so take back part of that error. In our tests on five, that gap lay from 1.5 eV under the measured edge of absorption to 0.3 above it.", "Coordinates of k are in the reciprocal axes of the conventional cell.", "The remaining notes are on the crystal's structure and ground state.", "The gap of a halide in r²SCAN is typically 25 to 35% too narrow, by our tests."], "caution": "Some of these results are doubtful; see the notes after them.", "values": {"refractive_index_at_long_wavelengths": 1.54, "electronic_permittivity": 2.38, "refractive_index_at_589_nm": 1.55, "birefringence_at_long_wavelengths": 0.007, "birefringence_at_589_nm": 0.008, "abbe_number": 97, "onset_of_direct_absorption_at_1_per_μm_eV": 8.28, "onset_above_band_gap_eV": 0.02, "onset_of_direct_absorption_at_10_per_μm_eV": 8.82, "direct_absorption_at_589_nm_per_μm": 0, "efficiency_of_an_ideal_solar_cell_0.5_μm_thick_by_direct_absorption_percent": 0.0}, "structure": {"cell": {"a": 7.52, "b": 4.152, "c": 10.691, "beta": 90.97}, "sites": [["Ba", "2a", 0, 0, 0], ["Ba", "2a", 0.34, 0, 0.3476], ["La", "2a", 0.6452, 0, 0.6557], ["F", "2a", 0.0044, 0, 0.5274], ["F", "2a", 0.0087, 0, 0.2456], ["F", "2a", 0.3233, 0, 0.6397], ["F", "2a", 0.33, 0, 0.0853], ["F", "2a", 0.6679, 0, 0.8893], ["F", "2a", 0.6709, 0, 0.4306], ["F", "2a", 0.9963, 0, 0.7588]], "relaxed_in": "r²SCAN", "starting_structure": "a calculated one from the Alexandria database"}, "ground_state": {"method": "r²SCAN", "program": "dft", "energy_above_hull_meV_per_atom": 58, "magnetic_order": "none"}, "notes_on_the_results": {"notes": ["Every transition is moved up by 2.17 eV, which makes the least direct gap 8.27 eV, as in HSE06. That is also its band gap, to within 0.02 eV.", "The transition across r²SCAN's least direct gap, at the zone-boundary point k = (0.5, 0.5, 0), is forbidden or nearly so: its Kane energy 2|p|²/m is under 0.01 eV. No transition at that point up to 3.0 eV higher has a mean Kane energy of 1 eV.", "The polarisations' onsets lie close together: their spread, from where one reaches 1 per μm to where all do, is 0.02 eV.", "Up to 15 eV, the mean ε₂, smoothed by 0.1 eV, has peaks of 0.34 at 8.8 eV and 3.8 at 13.2 eV.", "Spin–orbit coupling, which is left out, narrows the band gap by 0.09 eV, and may move the onsets by as much.", "The remaining notes are on the crystal's structure and ground state.", "The crystal's relaxation began in space group P1 with 10 atoms in the primitive cell, and ended within 0.03 Å of the higher symmetry of space group Cm.", "Another structure of this formula, one built by analogy with a form of Ba₂YF₇, in space group P2_1/c, lies 33 meV per atom below the crystal."]}, "run_times": {"this_property": ["HSE06 single point with band energies (10 atoms, 50 k-points, bands at 7 k-points): 22 s on 16 vCPUs (AMD EPYC).", "r²SCAN single point with independent-particle optics (10 atoms, 112 k-points, 99 bands, k·p interpolation between the k-points): 60 s on 4 vCPUs (AMD EPYC).", "r²SCAN single point with independent-particle optics (10 atoms, 112 k-points, 1 k-point for the optics, 46 empty bands): 38 s on 4 vCPUs (AMD EPYC).", "Together these used 12 vCPU-minutes."]}}